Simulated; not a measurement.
{"formula": "BaGe4O9", "space_group": "P321", "property": "Seebeck coefficient against doping and temperature", "of": {"carriers": "electrons"}, "method": {"name": "Boltzmann equation at a constant relaxation time, on HSE06's bands with spin–orbit coupling, as our own script fitted them to its levels and r²SCAN's", "program": "The DFT code and BoltzTraP2 26.3.1", "known_error": "In our only tests with gaps over 1 eV in r²SCAN, on three oxides and TiCoSb, whose gaps reach 2.2 eV, it fell short of all 14 measured coefficients, typically by a third. Our checks add no k-points between the lines that a note describes, so a value can occasionally be off by several times what they show, above all where many bands cross near an edge, as in a supercell."}, "notes": ["Each mass is that of one parabolic band with as many electrons and the same conductivity or Seebeck coefficient.", "The values without an axis are for grains of all orientations side by side.", "While one sign of carrier conducts, the coefficient depends on how the relaxation time changes with energy, and not on its length. The second set of values has scattering in proportion to the density of states, which in doped crystals missed measurements by more, nearly always falling short, and sometimes had the wrong sign.", "The highest power factor is sought among the dopings of 10¹⁷ to 10²¹ per cm³ that give the coefficient the carriers' own sign, and leave the Fermi level within 0.5 eV of the gap.", "Doping only moves the Fermi level in the static crystal's bands, which is crude at 10²¹ per cm³. Phonon drag and polarons are left out, and whether the crystal can be so doped or so heated isn't calculated.", "The remaining notes are on the crystal's structure and ground state.", "The gap in r²SCAN is typically 20 to 30% too narrow, by our tests."], "caution": "Some of these results are doubtful; see the notes after them.", "structure": {"cell": {"a": 11.649, "c": 4.755}, "sites": [["Ba", "3e", 0.332, 0, 0], ["Ge", "1a", 0, 0, 0], ["Ge", "2d", "1/3", "2/3", 0.1011], ["Ge", "3f", 0.821, 0, 0.5], ["Ge", "6g", 0.1498, 0.6625, 0.5916], ["O", "3f", 0.5179, 0, 0.5], ["O", "6g", 0.0636, 0.1518, 0.2352], ["O", "6g", 0.1115, 0.7868, 0.6916], ["O", "6g", 0.182, 0.5885, 0.8752], ["O", "6g", 0.2502, 0.5137, 0.3256]], "relaxed_in": "r²SCAN", "starting_structure": "a calculated one from the Materials Project"}, "values": {"net_doping_per_cm3": [1e+18, 1e+19, 1e+20, 1e+21], "seebeck_coefficient_microvolt_per_K": {"300 K": [-370, -182, -53, null], "600 K": [-460, -265, -101, null], "900 K": [-513, -317, -139, null]}, "seebeck_coefficient_with_scattering_by_density_of_states_microvolt_per_K": {"300 K": [-324, -143, -32, null], "600 K": [-412, -220, -66, null], "900 K": [-463, -268, -97, null]}, "seebeck_coefficient_by_axis_microvolt_per_K": {"a": {"300 K": [-370, -182, -53, null], "600 K": [-460, -265, -101, null], "900 K": [-513, -316, -138, null]}, "c": {"300 K": [-370, -182, -53, null], "600 K": [-460, -265, -101, null], "900 K": [-513, -317, -139, null]}}, "conductivity_over_relaxation_time_1e18_per_ohm_m_s": {"300 K": [0.073, 0.72, 6.8, null], "600 K": [0.07, 0.7, 6.7, null], "900 K": [0.068, 0.68, 6.5, null]}, "conductivity_over_relaxation_time_by_axis_1e18_per_ohm_m_s": {"a": {"300 K": [0.071, 0.71, 6.7, null], "600 K": [0.069, 0.69, 6.6, null], "900 K": [0.067, 0.67, 6.4, null]}, "c": {"300 K": [0.075, 0.74, 7.0, null], "600 K": [0.073, 0.72, 6.9, null], "900 K": [0.071, 0.7, 6.7, null]}}, "fermi_level_above_the_conduction_band_bottom_eV": {"300 K": [-0.04, 0.03, 0.2, null], "600 K": [-0.15, -0.02, 0.18, null], "900 K": [-0.27, -0.08, 0.16, null]}, "conductivity_mass_in_electron_masses": {"300 K": [0.39, 0.39, 0.42, null], "600 K": [0.4, 0.4, 0.42, null], "900 K": [0.41, 0.41, 0.43, null]}, "seebeck_mass_in_electron_masses": {"300 K": [0.38, 0.38, 0.39, null], "600 K": [0.38, 0.38, 0.39, null], "900 K": [0.39, 0.39, 0.39, null]}, "highest_power_factor_over_relaxation_time_1e10_W_per_m_K2_s": {"300 K": 2.6, "600 K": 7.0, "900 K": 13}, "doping_at_that_power_factor_per_cm3": {"300 K": 2e+19, "600 K": 6e+19, "900 K": 1e+20}, "seebeck_coefficient_at_that_power_factor_microvolt_per_K": {"300 K": -129, "600 K": -136, "900 K": -139}, "gap_of_these_bands_eV": 5.2}, "ground_state": {"method": "r²SCAN", "program": "dft", "energy_above_hull_meV_per_atom": 0, "magnetic_order": "none"}, "notes_on_the_results": {"notes": ["The bands are r²SCAN's, corrected by a fit to HSE06's own levels at 36 k-points. Near the edges the fit misses a point that is left out of it by about 3 meV, on average.", "The bands have a gap of 5.20 eV, against a gap of 4.04 eV in r²SCAN with spin–orbit coupling.", "Within 0.3 eV of their bottom, the conduction bands have minima at Γ (one valley).", "The sums count the calculated bands' states within 1.2 eV of the band edges, with BoltzTraP2's limit on the Fermi function's argument (fd._FD_XMAX) set to 60. For the second set, our script finds the mean squared velocity at each energy in bins of 0.005 meV, on up to eight randomly shifted k-meshes.", "BoltzTraP2 interpolated the bands from 489 k-points that symmetry leaves distinct, and misses further points near the edges by about 2 meV. The crystal's lattice planes lie up to 10.1 Å apart, so each k-point near a band edge was put on a line of 16 across the zone, at right angles to those planes. As a check, the sums were repeated with lines of half as many, with other random shifts. That changes the given tables of Seebeck coefficients and conductivities by 1% or less, with a coefficient's size taken as at least 86 μV/K and at most 500.", "A null Seebeck coefficient at one doping is where the Fermi level would lie over 0.5 eV beyond the gap, which wasn't calculated."]}, "run_times": {"this_property": ["r²SCAN+SOC single point with band energies, 5 runs (42 atoms, 20 k-points): from 42 s (bands at 6 k-points) to 1.9 min (bands at 31 k-points) on 16 vCPUs (AMD EPYC), summing to 6.5 min.", "Gaussian-process model of a hybrid's correction to the bands, 3 runs: 1 s each on 4 vCPUs (AMD EPYC), summing to 3 s.", "HSE06+SOC single point with band energies, 5 runs (42 atoms, 16 k-points, bands at 6 k-points, light settings): 39 to 44 min each on 8 vCPUs (AMD EPYC), summing to 3.4 h.", "r²SCAN+SOC single point with band energies, 10 runs (42 atoms, 20 k-points): from 3.0 min (bands at 44 k-points) to 8.0 min (bands at 43 k-points) on 16 vCPUs (Intel Xeon), summing to 59 min.", "BoltzTraP2, band interpolation and Boltzmann transport, 2 runs (42 atoms, 56 bands): 45 s (219 irreducible k-points) and 48 s (489 irreducible k-points) on 4 vCPUs (AMD EPYC).", "BoltzTraP2, band interpolation and search for valleys (42 atoms, 56 bands, 59 irreducible k-points): 3 s on 4 vCPUs (AMD EPYC).", "Together these used 45 vCPU-hours."]}}